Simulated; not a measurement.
{"formula": "CrPd2Pt8", "space_group": "C2/m", "property": "magnetic ground state among collinear orders", "method": {"name": "r²SCAN", "program": "dft", "known_error": "On metals of V to Ni other than oxides and halides in our tests, it told rightly whether a magnet has a net moment or is an antiferromagnet in 82 of 96, made strong magnets' net moments 14% too large on average, and gave moments to 13 of 22 that have no magnetic order. Its competing phases and elements may have used any of our builds. Put on one zero, their energies agreed within 0.13 meV per atom in nine of ten, but about one magnetic run in fifty ended in another state."}, "notes": ["The moments are spins alone, and a site's is that within a sphere whose radius is about 0.4 of its atom's shortest bond.", "A label such as Pt1 counts that element's sites, in the structure's order.", "The values with spin–orbit coupling rest on a further run, with no atom moved and the spins started along c. All the others leave it out.", "r²SCAN puts the magnetic metals Cr, Fe and Co too low in energy beside many of their compounds, so one that has been made can seem unstable, most of all where that element is among its competing phases.", "Plain r²SCAN's moments in the antiferromagnetic metals that we tested were about right where the measured ones are large, but 1 to 2 μB too high where those are about 2 μB or less. Plain r²SCAN also gives moments, small or large, to many metals that have no magnetic order."], "caution": "Some of these results are doubtful; see the notes after them.", "structure": {"cell": {"a": 14.177, "b": 3.893, "c": 6.222, "beta": 105.56}, "sites": [["Cr", "2a", 0, 0, 0], ["Pd", "4i", 0.2752, 0, 0.3671], ["Pt", "4i", 0.0892, 0, 0.4378], ["Pt", "4i", 0.1801, 0, 0.9107], ["Pt", "4i", 0.368, 0, 0.8277], ["Pt", "4i", 0.4541, 0, 0.2745]], "relaxed_in": "r²SCAN", "starting_structure": "a calculated one from the Alexandria database"}, "values": {"magnetic_order": "antiferromagnetic", "kind_of_order_is_decided_in_this_method": true, "net_moment_μB_per_formula_unit": 0.0, "site_moments_μB": {"Cr": [2.89, -2.89], "Pt1": [0.05, -0.05], "Pt4": [0.03, -0.03]}, "with_spin_orbit": {"sizes_of_spin_moments_μB": {"Cr": 2.9}}, "without_it_on_the_same_k_points": {"sizes_of_spin_moments_μB": {"Cr": 2.89}}, "list_of_orders": [{"order": "the ground state's order (spins opposed in none of the Cr–Cr pairs at 3.89 Å, all at 6.22 Å and all at 7.35 Å)", "energy_meV_per_magnetic_atom": -21}, {"order": "spins opposed in none of the Cr–Cr pairs at 3.89 Å, none at 6.22 Å and half at 7.35 Å", "energy_meV_per_magnetic_atom": -13.2}, {"order": "spins opposed in all of the Cr–Cr pairs at 3.89 Å, none at 6.22 Å and 3/4 at 7.35 Å", "energy_meV_per_magnetic_atom": -9.9}, {"order": "spins opposed in all of the Cr–Cr pairs at 3.89 Å, all at 6.22 Å and 1/4 at 7.35 Å", "energy_meV_per_magnetic_atom": -0.1}, {"order": "parallel spins", "energy_meV_per_magnetic_atom": 0}]}, "ground_state": {"method": "r²SCAN", "program": "dft", "energy_above_hull_meV_per_atom": 9}, "notes_on_the_results": {"notes": ["By their coarse meshes of k-points, the list's energies can be several meV off.", "Spins are parallel out to 3.89 Å, and opposed in all of the Cr–Cr pairs at 6.22 Å and in all at 7.35 Å.", "This is the lowest state found from seven collinear starts. The list's distances and energies, per Cr, are from rougher runs with fewer k-points, on the structure relaxed from parallel spins. With the full k-points, and relaxed only where that promised a gain, this state lies 19.6 meV per Cr below parallel spins. Relaxing this order promised next to no gain, so its structure is the one to which the parallel start relaxed. The list leaves out further states, from +5.3 up."]}}